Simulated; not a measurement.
{"formula": "Cu2GaF6", "space_group": "Pnnm", "property": "dielectric response", "method": {"name": "PBEsol+U (U = 7 eV on Cu) perturbation theory, at 0 K, in its magnetic order", "program": "dft", "known_error": "In our tests of PBEsol on magnetic insulators, nearly all with a U, the electronic permittivity was typically 17% above the measured one (17 crystals, whose mean errors ran from 5 to 40%), and the static one typically 15% off, mostly too high, and at worst by about 43% (19, many measured at room temperature)."}, "notes": ["The remaining notes are on the crystal's structure and ground state.", "r²SCAN can choose the wrong magnetic order, or give one to a crystal that really has none."], "caution": "Some of these results are doubtful; see the notes after them.", "values": {"static_permittivity": null, "electronic_permittivity": null, "ionic_permittivity": null, "refractive_index": null, "principal_refractive_indices": null, "birefringence": null, "reflectance_below_the_gap": null, "electronic_polarisability_Å3_per_formula_unit": null, "static_permittivity_tensor": null, "electronic_permittivity_tensor": null, "born_charges_e": null, "infrared_active_frequencies_cm-1": null, "permittivity_that_each_adds": null, "other_optical_frequencies_cm-1": null, "highest_polar_longitudinal_frequency_cm-1": null}, "structure": {"cell": {"a": 4.852, "b": 5.465, "c": 8.558}, "sites": [["Cu", "4e", 0, 0, 0.1898], ["Ga", "2c", 0, 0.5, 0], ["F", "4g", 0.1745, 0.1847, 0], ["F", "8h", 0.2326, 0.6299, 0.1565]], "relaxed_in": "r²SCAN", "starting_structure": "a calculated one from the Alexandria database"}, "ground_state": {"method": "r²SCAN", "program": "dft", "energy_above_hull_meV_per_atom": 73, "magnetic_order": "ferromagnetic", "kind_of_order_is_decided_in_this_method": false}, "notes_on_the_results": {"notes": ["In r²SCAN the gap is under 0.3 eV, so the crystal was relaxed again in PBEsol+U, with a U of 7 eV on Cu. These results are for that crystal, and the structure that is given is the one from which it began. The new cell is 0.4% larger, and its gap on the k-mesh is 0.08 eV.", "The numbers that follow are only as calculated, and are too unsure to count as results. In PBEsol+U the gap is only 0.08 eV, under our limit of 0.1 eV, below which the response to a field may not be converged.", "Electronic permittivity ε∞, with the ions held: 6.20 along a, 6.29 along b and 52.70 along c, with a mean of 21.73. Well below the gap and above the vibrations, the mean gives a refractive index of 4.662, and the birefringence is 4.769. The least direct gap is only 0.10 eV in PBEsol+U, whose gaps are usually too narrow, so the electronic permittivity and the figures that grow with it may be too large. In our tests r²SCAN's ε∞ was 7% above measurement in GaAs, but 29% in Cu₂O, whose band edge has d states.", "Born charges in e, as means over directions: Cu +1.34 (principal values +0.25, +1.80 and +1.97), Ga +4.50 (principal values +3.02, +3.71 and +6.78), F1 +1.18 (principal values −1.77, −0.64 and +5.94), F2 −2.38 (principal values −6.79, −1.03 and +0.67).", "The static permittivity is too unsure to count as a result. A vibration at Γ is imaginary, at 423i cm⁻¹, so in PBEsol+U the crystal would distort, unless zero-point motion or heat holds it. The ions' response holds only at a minimum. Moving the atoms along the vibration at 423i cm⁻¹ would lower the space group to Pnn2. From the electrons and the real vibrations alone, the static permittivity would be 13.4 along a, 21.9 along b and 60.9 along c, with a mean of 32.1. That leaves out a polar vibration that came out imaginary or at zero, so a real crystal's value may be far higher for a field along that vibration's dipole.", "Optical vibrations at Γ, without the longitudinal shift, run from 423i to 532 cm⁻¹, and number 51. Other imaginary ones lie at 252i cm⁻¹. The lowest optical vibration's kinetic energy is 97% F, and the highest one's 99% F. With the field that a long polar wave brings, the polar vibrations reach 509 cm⁻¹ at most, so the highest frequency is still the 532 of one that isn't polar.", "By site, the lowest vibration's kinetic energy is 56% F2 and 41% F1.", "The remaining notes are on the crystal's structure and ground state.", "The magnetic order is undecided, since the lowest states are too close to rank with confidence.", "Without a U, the gap in r²SCAN of a compound with moments on an open d shell can be several times too narrow."]}, "run_times": {"this_property": ["PBEsol+U single point, 4 runs (18 atoms, spin-polarised): from 7 s to 23 s (both of those: 48 k-points) on 4 vCPUs, summing to 61 s.", "PBEsol+U single point (18 atoms, 392 k-points, spin-polarised): 26 s on 16 vCPUs (Intel Xeon).", "PBEsol+U search for the lowest filling of the orbitals, 2 runs (18 atoms, 18 k-points, spin-polarised, light settings): 6 s to 4.6 min each on 4 vCPUs.", "PBEsol+U relaxation (18 atoms, 180 k-points, spin-polarised, 6 steps): 33 s on 16 vCPUs (Intel Xeon).", "PBEsol+U single point with band energies, 3 runs (18 atoms, 392 k-points, spin-polarised): from 21 s (bands at 35 k-points) to 58 s (bands at 198 k-points) on 16 vCPUs (Intel Xeon), summing to 1.7 min.", "PBEsol+U DFPT Γ-point phonons, permittivity and Born charges with their ground state (18 atoms, 180 k-points, 540-point k-mesh for the density and further k-points of its own for the field's response, spin-polarised): 8.5 min on 32 vCPUs (Intel Xeon).", "Together these used 5.6 vCPU-hours."]}}